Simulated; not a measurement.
{"material": "amorphous SiO₂/largely crystalline HfO₂ with an oxide layer of 50% Ge and 50% Pm", "family": "dipole layers between amorphous silica and largely crystalline hafnia", "design": {"dopant": "Pm", "codopant": "Ge", "share": 50}, "added_cations_1e14_per_cm2": {"Ge": 3.63, "Pm": 3.63}, "method": "Learned potentials made this structure. NEP89 quenched the two films, and PET-MAD relaxed them, and then, with every mass set to 25 u, melted the middle of the stack at 5000 K, held it at 3200 K for 4.5 ps, cooled it to 1400 K in 9 ps and then to 100 K, and relaxed it. r²SCAN in our DFT code at 500 eV (PAW, Γ point, dipole correction) then relaxed it for up to 12 steps, towards 0.12 eV/Å. Atoms tagged 0 stayed where the potentials put them, and those tagged 2 moved as one body. The undoped stacks' and crystalline oxides' values were calculated beforehand in our DFT code, with the same PAW files. A threshold shift is the vacuum step of a blank, which is the same stack with a layer of HfO₂, less this stack's. The learned potential is poor for open 4f shells, so it melted La in place of Pm, and only the DFT relaxation tells the two apart. There Pm is trivalent, with its 4f electrons held in the core, so their levels are left out of the gap.", "check_against_measurements": "This method missed its check: for six elements, differences between mean shifts were 0.32 V off, where 0.25 was allowed and predicting no change gives 0.44. That supports a large change's direction, and not its size. The other quantities are unchecked. No measured shift was compared for Ge. No measured shift was compared for Pm.", "limits": "There is no silicon channel, gate metal or fixed charge, and the layer was put at the interface by hand. The potentials have no explicit long-range electrostatics. PET-MAD's energies favour large dipoles more than r²SCAN's do, so it probably exaggerates differences between layers. The slab's free faces can set its gap. The melt's height is fixed by an assumed volume for each oxide, which the added thickness mostly repeats.", "note": "This is one small glass. Its step scatters from glass to glass by 0.6 to 1.2 V, depending on the layer, so only the mean of many is a prediction. A state's shares are as our DFT code divides it among the atoms, and another division would give other shares.", "caution": "Some of these results are doubtful; see the notes after them.", "zero_of_the_shifts": "The blank only adds HfO₂ to HfO₂, which should shift nothing, yet its vacuum step lies 0.26 ± 0.05 V from that of the stack with no layer, for an unknown cause. So the zero of these shifts is unsure by about that much, and those from the blank were mostly more negative than the measured ones. This layer's mean shift is negative from the blank and positive from the stack with no layer, so the calculation doesn't show which way it moves a threshold.", "threshold_shift_of_all_cells_V": {"mean": -0.233, "standard_error": 0.072, "cells": 126, "mean_from_the_stack_with_no_layer": 0.036}, "r2SCAN": {"vacuum_step_hafnia_less_silica_eV": -2.702, "slab_gap_eV": 3.193, "highest_filled_state_shares": {"O": 0.95, "Si": 0.04, "Hf": 0.0, "Pm": 0.01, "Ge": 0.0}, "lowest_empty_state_shares": {"O": 0.4, "Si": 0.0, "Hf": 0.6, "Pm": 0.0, "Ge": 0.0}, "threshold_shift_V": 1.012, "largest_force_left_eV_per_angstrom": 0.143, "dopants": {"Ge": {"effective_coordination_number": 4.11, "oxygen_bond_angstrom": 1.771, "share_of_its_oxygens_on_Si": 0.29, "share_of_its_oxygens_on_Hf": 0.59}, "Pm": {"effective_coordination_number": 4.26, "oxygen_bond_angstrom": 2.311, "share_of_its_oxygens_on_Si": 0.6, "share_of_its_oxygens_on_Hf": 0.33}}, "Si_O_Si_bridges": 41, "oxygens_on_one_Si": 14, "O_O_bonds": 0}, "structure_from_the_learned_potentials": {"cell_angstrom": [10.5, 10.5, 29.0], "elements": "O O O O O O O O O Si O O Si Si O Si Si Si O O O O O O O Si O O O O O Si O O O O O O O O O O Si Si Si O Si O O O Si O O O Si Si O O Si Si Si O Si O Si Si O O Si O Si Si O Hf O O O O O O O Hf Hf O O O Hf Hf O Hf O O O Hf Hf O Hf O O O Hf O O O O O O Hf O O O O Hf O O Hf O Hf Hf O O O O Hf O Hf O O O O O Hf O Hf Hf O Hf Hf O Hf O Hf O O Pm O Pm O Ge O Pm O O O O Ge O O O O O Ge O O Ge Pm", "tags": "1001000100101011101011011101100011011110001100100000001011101111101100002221211212211121211222111111121212112122211111221221121112222212212221221111111111111111111111", "positions_angstrom": [[3.113, 2.633, 9.977], [7.977, 2.748, 6.707], [0.426, 9.484, 7.29], [9.302, 6.3, 16.838], [2.584, 2.646, 5.58], [4.185, 0.449, 6.041], [9.515, 9.741, 5.103], [1.662, 5.831, 9.738], [2.039, 4.202, 7.606], [7.746, 1.691, 7.903], [1.801, 8.476, 11.686], [6.371, 1.012, 7.446], [2.864, 1.215, 9.225], [0.568, 9.525, 5.663], [7.542, 3.405, 11.422], [5.379, 5.298, 9.524], [9.921, 3.245, 14.35], [9.56, 9.828, 8.077], [6.55, 9.717, 10.003], [1.297, 8.131, 5.166], [8.727, 6.162, 9.871], [4.369, 0.662, 9.259], [8.597, 4.931, 5.466], [1.186, 6.197, 13.166], [7.527, 2.122, 9.392], [4.288, 2.874, 11.101], [0.085, 3.268, 6.078], [7.838, 5.883, 12.322], [6.057, 6.598, 10.263], [8.351, 9.051, 7.322], [9.152, 0.88, 7.907], [5.559, 10.349, 6.699], [2.068, 0.999, 14.006], [9.841, 1.6, 14.597], [2.138, 6.81, 7.342], [1.981, 0.213, 10.164], [9.333, 9.512, 9.685], [5.558, 1.841, 11.163], [3.583, 10.426, 12.314], [9.245, 4.48, 8.05], [2.243, 1.184, 7.732], [7.773, 6.522, 7.417], [7.768, 4.314, 12.719], [5.29, 8.069, 15.843], [9.147, 3.828, 6.542], [1.614, 5.299, 5.283], [3.549, 1.164, 13.387], [8.038, 7.598, 5.08], [1.598, 0.23, 5.33], [6.657, 4.666, 8.677], [1.607, 3.85, 6.088], [4.051, 5.562, 8.6], [10.165, 6.702, 6.446], [6.602, 9.758, 5.559], [7.156, 1.949, 10.926], [1.216, 6.734, 6.006], [9.02, 3.96, 15.456], [4.707, 1.326, 14.483], [5.047, 9.713, 9.452], [2.69, 1.112, 6.163], [6.915, 7.05, 11.626], [3.98, 8.873, 10.343], [8.012, 9.679, 10.681], [5.802, 9.537, 16.414], [2.73, 9.642, 11.144], [8.066, 5.465, 8.597], [4.844, 4.373, 10.798], [7.991, 0.622, 11.5], [8.619, 6.443, 6.044], [5.19, 9.317, 7.931], [2.451, 5.576, 8.354], [8.099, 9.102, 5.71], [5.542, 3.946, 22.102], [4.072, 7.446, 23.49], [2.776, 2.199, 23.865], [1.687, 9.218, 20.367], [5.219, 9.196, 23.915], [7.165, 7.469, 18.224], [6.918, 2.055, 20.278], [8.071, 3.947, 21.912], [6.874, 2.502, 16.556], [6.658, 5.696, 22.393], [1.408, 2.199, 22.39], [1.69, 2.147, 20.18], [9.486, 5.829, 19.631], [0.992, 3.584, 14.292], [1.409, 9.198, 22.388], [5.656, 2.194, 18.674], [10.47, 2.196, 23.916], [5.636, 9.283, 18.47], [3.431, 5.115, 14.29], [2.777, 9.201, 23.862], [2.775, 5.702, 23.864], [4.072, 0.446, 23.492], [0.501, 2.168, 18.425], [1.14, 7.567, 18.248], [3.034, 4.046, 19.736], [1.497, 0.29, 18.396], [4.05, 5.91, 19.551], [4.906, 7.359, 17.321], [8.539, 4.022, 19.904], [2.822, 7.448, 21.905], [1.657, 5.697, 20.297], [5.217, 5.695, 23.915], [5.768, 7.514, 12.606], [8.026, 5.699, 23.869], [4.051, 8.907, 19.609], [2.959, 0.398, 19.787], [0.292, 3.948, 22.103], [8.799, 8.884, 16.646], [0.293, 7.448, 22.102], [10.47, 9.198, 23.915], [9.323, 7.447, 23.495], [6.83, 5.315, 16.604], [9.488, 2.215, 19.977], [8.336, 7.476, 19.905], [9.476, 3.812, 17.94], [5.729, 5.669, 18.433], [4.071, 3.945, 23.493], [8.072, 0.448, 21.911], [6.901, 9.193, 20.215], [8.028, 2.2, 23.87], [8.073, 7.446, 21.911], [0.139, 9.394, 17.714], [4.471, 0.517, 18.355], [6.659, 2.198, 22.395], [4.166, 2.326, 20.022], [1.549, 3.998, 18.396], [6.885, 5.814, 20.235], [2.822, 0.448, 21.906], [5.544, 0.448, 22.103], [9.324, 0.446, 23.494], [0.293, 0.448, 22.099], [1.407, 5.699, 22.389], [2.582, 7.475, 19.809], [5.218, 2.197, 23.92], [6.66, 9.197, 22.392], [8.357, 0.477, 19.739], [5.546, 7.447, 22.102], [9.322, 3.947, 23.497], [8.028, 9.2, 23.868], [0.409, 5.642, 17.825], [2.819, 3.948, 21.908], [10.469, 5.698, 23.918], [7.772, 0.376, 15.946], [6.656, 3.99, 13.813], [0.083, 6.682, 11.092], [1.346, 5.641, 16.129], [7.948, 7.298, 16.556], [3.606, 2.63, 12.564], [4.954, 3.57, 15.101], [4.587, 3.916, 18.015], [8.051, 8.29, 11.52], [6.972, 0.435, 18.266], [9.498, 0.725, 17.855], [0.948, 1.028, 15.3], [9.316, 3.854, 12.994], [1.238, 2.17, 16.549], [0.64, 9.918, 15.86], [6.767, 7.516, 15.288], [4.094, 8.056, 14.832], [1.688, 5.188, 14.487], [9.42, 9.134, 19.482], [7.05, 3.93, 18.608], [7.953, 3.938, 16.837], [3.618, 7.138, 12.847]]}, "structure_after_r2SCAN": {"cell_angstrom": [10.5, 10.5, 29.0], "elements": "O O O O O O O O O Si O O Si Si O Si Si Si O O O O O O O Si O O O O O Si O O O O O O O O O O Si Si Si O Si O O O Si O O O Si Si O O Si Si Si O Si O Si Si O O Si O Si Si O Hf O O O O O O O Hf Hf O O O Hf Hf O Hf O O O Hf Hf O Hf O O O Hf O O O O O O Hf O O O O Hf O O Hf O Hf Hf O O O O Hf O Hf O O O O O Hf O Hf Hf O Hf Hf O Hf O Hf O O Pm O Pm O Ge O Pm O O O O Ge O O O O O Ge O O Ge Pm", "tags": "1001000100101011101011011101100011011110001100100000001011101111101100002221211212211121211222111111121212112122211111221221121112222212212221221111111111111111111111", "positions_angstrom": [[3.15, 2.731, 9.908], [7.977, 2.748, 6.707], [0.426, 9.484, 7.29], [9.036, 6.56, 17.068], [2.584, 2.646, 5.58], [4.185, 0.449, 6.041], [9.515, 9.741, 5.103], [1.644, 5.843, 9.73], [2.039, 4.202, 7.606], [7.746, 1.691, 7.903], [1.835, 8.559, 11.708], [6.371, 1.012, 7.446], [2.88, 1.296, 9.206], [0.568, 9.525, 5.663], [7.625, 3.319, 11.523], [5.383, 5.328, 9.508], [9.738, 3.567, 14.621], [9.56, 9.828, 8.077], [6.568, 9.81, 9.913], [1.297, 8.131, 5.166], [8.795, 6.147, 9.872], [4.389, 0.754, 9.189], [8.597, 4.931, 5.466], [1.197, 6.406, 13.226], [7.49, 2.147, 9.391], [4.283, 2.941, 11.079], [0.085, 3.268, 6.078], [7.608, 5.874, 12.297], [6.025, 6.674, 10.193], [8.351, 9.051, 7.322], [9.152, 0.88, 7.907], [5.559, 10.349, 6.699], [1.76, 1.353, 14.031], [9.693, 1.939, 15.017], [2.138, 6.81, 7.342], [2.017, 0.342, 10.216], [9.318, 9.464, 9.692], [5.531, 1.875, 11.212], [3.39, 10.577, 12.541], [9.245, 4.48, 8.05], [2.243, 1.184, 7.732], [7.773, 6.522, 7.417], [7.658, 4.334, 12.75], [5.307, 8.589, 16.104], [9.147, 3.828, 6.542], [1.614, 5.299, 5.283], [3.294, 1.45, 13.473], [8.038, 7.598, 5.08], [1.598, 0.23, 5.33], [6.657, 4.666, 8.677], [1.607, 3.85, 6.088], [4.051, 5.562, 8.6], [10.165, 6.702, 6.446], [6.602, 9.758, 5.559], [7.138, 1.935, 10.926], [1.216, 6.734, 6.006], [8.769, 4.31, 15.651], [4.304, 1.753, 14.682], [5.048, 9.808, 9.43], [2.69, 1.112, 6.163], [6.718, 7.069, 11.64], [4.036, 9.088, 10.475], [7.973, 9.665, 10.666], [5.892, 10.031, 16.687], [2.734, 9.79, 11.229], [8.066, 5.465, 8.597], [4.916, 4.403, 10.794], [7.977, 0.607, 11.472], [8.619, 6.443, 6.044], [5.19, 9.317, 7.931], [2.451, 5.576, 8.354], [8.099, 9.102, 5.71], [5.485, 4.42, 22.376], [4.016, 7.921, 23.764], [2.72, 2.674, 24.139], [1.599, 9.672, 20.626], [5.162, 9.67, 24.189], [7.149, 7.921, 18.456], [6.91, 2.597, 20.552], [8.015, 4.422, 22.186], [6.699, 2.901, 16.87], [6.602, 6.17, 22.667], [1.351, 2.673, 22.664], [1.645, 2.668, 20.431], [9.41, 6.26, 19.867], [0.81, 3.911, 14.612], [1.353, 9.672, 22.662], [5.601, 2.671, 18.971], [10.414, 2.67, 24.19], [5.587, 9.748, 18.756], [3.342, 5.43, 14.588], [2.721, 9.675, 24.136], [2.719, 6.176, 24.138], [4.016, 0.92, 23.766], [0.474, 2.645, 18.645], [1.042, 7.953, 18.486], [2.96, 4.501, 19.995], [1.488, 0.779, 18.703], [3.955, 6.424, 19.756], [4.868, 7.927, 17.594], [8.48, 4.438, 20.153], [2.766, 7.922, 22.179], [1.614, 6.151, 20.602], [5.16, 6.17, 24.189], [5.509, 7.425, 12.608], [7.97, 6.173, 24.143], [3.97, 9.389, 19.875], [2.944, 0.868, 20.067], [0.235, 4.423, 22.377], [8.885, 9.346, 16.916], [0.236, 7.923, 22.376], [10.414, 9.672, 24.189], [9.266, 7.922, 23.769], [6.429, 5.582, 16.762], [9.472, 2.666, 20.249], [8.27, 7.898, 20.172], [9.388, 4.205, 18.149], [5.629, 6.146, 18.64], [4.014, 4.42, 23.767], [8.016, 0.922, 22.185], [6.828, 9.631, 20.5], [7.972, 2.674, 24.144], [8.017, 7.921, 22.185], [0.188, 9.847, 18.044], [4.457, 0.983, 18.633], [6.603, 2.672, 22.669], [4.113, 2.745, 20.345], [1.481, 4.496, 18.612], [6.788, 6.305, 20.497], [2.765, 0.922, 22.18], [5.488, 0.922, 22.377], [9.268, 0.92, 23.768], [0.237, 0.922, 22.373], [1.351, 6.174, 22.663], [2.502, 7.921, 20.074], [5.162, 2.671, 24.194], [6.604, 9.672, 22.666], [8.354, 0.927, 20.042], [5.49, 7.921, 22.376], [9.266, 4.421, 23.771], [7.971, 9.674, 24.142], [0.291, 6.058, 17.963], [2.763, 4.422, 22.182], [10.413, 6.172, 24.192], [7.836, 0.905, 16.427], [6.555, 3.962, 13.842], [0.164, 6.73, 11.02], [1.134, 6.103, 16.228], [7.965, 7.864, 16.811], [3.467, 2.768, 12.48], [4.93, 3.863, 15.214], [4.477, 4.362, 18.433], [7.851, 8.31, 11.551], [6.959, 0.896, 18.611], [9.486, 1.163, 18.149], [0.905, 1.41, 15.519], [9.206, 4.058, 13.203], [1.235, 2.535, 16.79], [0.733, 10.324, 16.204], [6.753, 7.945, 15.572], [4.127, 8.586, 15.081], [1.58, 5.481, 14.643], [9.352, 9.576, 19.762], [7.002, 4.447, 18.84], [7.763, 4.413, 17.065], [3.454, 7.545, 13.251]]}, "notes_on_the_results": {"known_limit": "Where our DFT code holds a lanthanide's 4f shell in the core, it uses pslibrary's PAW files with an added f projector. That projector was set by agreement with VASP, so a repeat in VASP isn't wholly independent. "}, "run_times": ["melt and quench of 2 cells with the learned potential PET-MAD, 64 runs (166 atoms): 2,229 to 7,440 s each on 4 vCPUs (AMD EPYC, Intel Xeon).", "r²SCAN relaxation in our DFT code, 127 runs (166 atoms): 146 to 2,264 s each on 16 vCPUs (AMD EPYC, Intel Xeon).", "HSE06 single point in our DFT code, 4 runs (166 atoms): 524 to 1,050 s each on 16 vCPUs (AMD EPYC, Intel Xeon)."]}